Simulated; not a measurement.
{"formula": "K2PdSe2", "space_group": "Immm", "property": "Bader charges", "method": {"name": "r²SCAN+rVV10, with Bader's analysis of the density", "program": "our DFT code", "known_error": "In our tests on over 100 crystals, our DFT code's and VASP's mean charges of an element differed by 0.01 e in the median, and by about 0.3 e at most, in perchlorates, where our DFT code's match a calculation with all the electrons."}, "notes": ["A Bader charge is not an oxidation state: in a salt it's usually smaller, and in an alloy it also counts how the atoms share the space.", "Our own script averages the atoms' charges, and gives any maximum of the density on a bond between two like atoms of a non-metal or metalloid to those atoms."], "caution": "The crystal's structure or ground state is in some doubt; see the notes after the results.", "structure": {"cell": {"a": 3.752, "b": 7.364, "c": 9.572}, "sites": [["K", "4i", 0, 0, 0.3033], ["Pd", "2b", 0, 0.5, 0.5], ["Se", "4g", 0, 0.2227, 0]], "relaxed_in": "r²SCAN+rVV10", "starting_structure": "a calculated one from the Materials Project"}, "values": {"mean_charges_e": {"K": 0.79, "Pd": 0.04, "Se": -0.81}, "mean_basin_volumes_Å3": {"K": 21.1, "Pd": 22.9, "Se": 33.5}}, "ground_state": {"method": "r²SCAN+rVV10", "program": "our DFT code", "energy_above_hull_meV_per_atom": 0, "magnetic_order": "none"}, "notes_on_the_results": {"notes": ["The remaining notes are on the crystal's structure and ground state.", "Learned potentials relaxed some other structures of this formula and put them higher, and DFT didn't calculate them, so one may still be lower.", "At its size, the gap in r²SCAN+rVV10 is typically 20 to 40% too narrow, by our tests, and can be under half the real one."]}, "run_times": {"this_property": ["Our DFT code, r²SCAN+rVV10 single point with Bader charges (5 atoms, 288 k-points): 12 s on 4 vCPUs (AMD EPYC)."]}}